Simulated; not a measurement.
{"step": "O–H + H′₂ → O–H′ + HH′", "site": "a dangling bond on O, backed by one Si", "place": "5.3 Å into the amorphous SiO₂ from interface 1, Si(001) under SiO₂", "stack": "SiO₂ on Si(001) (model 3)", "series": ["the step X–H + H′₂ → X–H′ + HH′ (X is the site's own atom), at the dangling bonds in a stack of SiO₂ on Si(001) (model 3)", "X–H + H′₂ → X–H′ + HH′ (X is the site's own atom), at the dangling bond that H115 leaves in a stack of SiO₂ on Si(001) (model 3), and in stacks of the same bonding, by the channel's share of Ge"], "model": "The clean cell has 208 atoms and is 10.9 × 10.9 Å in the plane. It repeats 18 Å of Si and 12 Å of amorphous SiO₂, with no vacuum. In the plane the Si has r²SCAN's lattice constant (a = 5.444 Å). The film is one small, fully bonded network of about 2.2 g/cm³, which stands in for the glass. The channel's atoms with one, two and three bonds to O number 2, 5 and 2 at interface 1, and 2, 5 and 0 at interface 2. The cell is one of 48 networks that were annealed by switching bonds under a model of springs, with six H atoms on chosen sorts of site. The learned potential PET-MAD relaxed the lowest, and r²SCAN chose among eight for a low energy, a clean gap, a small field in the channel and a usual density. The cell was aged until 47 anneals and pushes with PET-MAD proposed nothing that r²SCAN put 0.01 eV lower. r²SCAN then relaxed its atoms and its period. A real interface has many local structures, and this is only one. The disorder of so small a cell leaves a built-in field of about 0.5 V/nm in the film, in HSE06, which shifts its levels with depth.", "method": "Plane-wave PAW DFT in our DFT code, with waves that fade out about a cutoff of 510 eV and end at 561, the one k-point (¼, ¼, ¼) and 0.01 eV of Gaussian smearing. A model of springs sketched routes for this step, with its possible partners and the sides from which they meet. A learned potential followed those, and proposed 2 routes. The meta-GGA r²SCAN took a single point at each one's top, and relaxed the ends of each, with all atoms free in a fixed lattice. It ran a climbing-image nudged elastic band of five inner images on 2 of them, and the one with about the lowest top is given, with a preference for the named bonds and for low ends. The screened hybrid HSE06 then relaxed that route's ends and band again. The values in the double range-separated hybrid HISS are single points on HSE06's structures. The values in r²SCAN+rVV10 and the GGA RPBE are single points on r²SCAN's structures. The periodic images of each stage's fitted dipole are removed by this study's own model of layered dielectrics. Every functional's start, top and end were solved with a search for lower electronic states. This is one step at one site of one model, and another mechanism can be lower. The energies have no vibrations, tunnelling or temperature.", "known_errors": "Against 10 measured activation energies of H₂'s reaction with dangling bonds and of the H's loss, with zero-point terms, HSE06 was 0.35 eV off on average (16% of their size). That missed our marks, but beat predicting no change between like cases. The others' mean misses were: HISS 0.36 eV (17%), r²SCAN 0.39 eV (18%). At the Si and Ge of a channel, its barriers counted from H₂ in the gas were on average 0.33 eV too low (21%), and its energies to free an H atom 0.48 eV too high (18%). Some of the measured barriers count from H₂ dissolved in the oxide, which could move that first error by 0.1 eV (6%) either way. Those are all in Si, SiGe, SiC or SiO₂, and no other material's, passivant's or step's energy was checked. In 162 cases drawn at random, a wider search from another seed found a top over 0.1 eV lower in r²SCAN for 11, by up to 1.05 eV (65% of its barrier). In 124 cases, VASP's r²SCAN barrier on the same structures differed by 0.01 eV on average (0.9%).", "notes": ["In r²SCAN another route's end, with the products placed otherwise, lies 0.07 eV under this one's, so the barrier from there is that much higher."], "conventions": "The reaction energy is the end's less the start's. Each is this route's own local minimum, with the reactants or the products side by side, and their lowest form can lie well under it. Atoms keep their numbers in the clean stack, but for added ones and the site's own H, which follow those, and z runs across the layers. Each near atom is given in one periodic image, so a bond may cross the cell's edge. An IAO charge is an atom's charge in our DFT code's intrinsic atomic orbitals.", "bonds_in_HSE06": {"broken": ["O114–H209", "H210–H211"], "formed": ["O114–H210", "H209–H211"]}, "barrier_eV": {"HSE06": 2.81, "HISS": 3.03, "r²SCAN": 2.75, "r²SCAN+rVV10": 2.74, "RPBE": 2.61}, "reverse_barrier_eV": {"HSE06": 2.9, "HISS": 3.1, "r²SCAN": 2.82, "r²SCAN+rVV10": 2.8, "RPBE": 2.79}, "reaction_energy_eV": {"HSE06": -0.09, "HISS": -0.08, "r²SCAN": -0.06, "r²SCAN+rVV10": -0.06, "RPBE": -0.18}, "eV over the neutral passivated site alone and H₂ in the gas": {"start": {"HSE06": 0.16, "HISS": 0.12, "r²SCAN": 0.12, "r²SCAN+rVV10": 0.04, "RPBE": 0.37}, "top": {"HSE06": 2.97, "HISS": 3.15, "r²SCAN": 2.88, "r²SCAN+rVV10": 2.78, "RPBE": 2.98}, "end": {"HSE06": 0.07, "HISS": 0.04, "r²SCAN": 0.06, "r²SCAN+rVV10": -0.02, "RPBE": 0.19}}, "agreement_of_the_functionals": {"spread_of_the_barrier": "0.42 eV, or 15% of HSE06's barrier", "all_give_the_reaction_energy_one_sign": true}, "paths": {"HSE06": {"distance_along_it_angstrom": [0.0, 1.71, 3.41, 5.26, 5.96, 7.16, 8.64], "uncorrected_energy_eV": [0.0, 2.81, 0.0, 0.0, -0.03, -0.02, -0.09], "lengths_angstrom": {"O114–H209": [0.96, 1.37, 2.76, 2.69, 2.79, 3.14, 2.67], "O114–H210": [2.59, 1.37, 0.96, 0.96, 0.96, 0.96, 0.96], "H209–H211": [2.36, 0.98, 0.75, 0.75, 0.75, 0.74, 0.74], "H210–H211": [0.74, 0.97, 1.88, 1.93, 2.03, 2.16, 3.84]}}, "r²SCAN": {"distance_along_it_angstrom": [0.0, 1.74, 3.45, 5.11, 7.13, 8.31, 9.68], "uncorrected_energy_eV": [0.0, 2.75, 0.02, 0.04, -0.03, -0.03, -0.06], "lengths_angstrom": {"O114–H209": [0.96, 1.39, 2.83, 2.85, 3.08, 3.0, 2.64], "O114–H210": [2.62, 1.38, 0.96, 0.96, 0.96, 0.96, 0.96], "H209–H211": [2.41, 0.98, 0.74, 0.75, 0.74, 0.75, 0.74], "H210–H211": [0.74, 0.98, 1.87, 1.79, 2.17, 2.22, 3.84]}}}, "hydrogen's_vibrations_in_r²SCAN": {"moving_atoms_with_all_others_held": ["H209", "H210", "H211"], "harmonic_modes_per_cm": {"start": [192, 239, 253, 274, 387, 409, 748, 3749, 4430], "top": ["2494i", 164, 286, 488, 939, 1226, 1569, 2376, 2641], "end": [129, 162, 192, 257, 277, 313, 734, 3746, 4411]}, "zero_point_energy_to_add_eV": {"barrier": {"H": -0.061, "D": -0.043}, "reverse_barrier": {"H": -0.033, "D": -0.023}, "reaction_energy": {"H": -0.028, "D": -0.02}}}, "rates": {"about": "Estimates as (kT/h) exp(−barrier/kT), with any zero-point term above, and with no entropy or tunnelling. They are for atoms that already lie as at that end, so the supply of a reactant isn't in them. A barrier under 0.15 eV has none, nor has a path with no top between its ends, or an end that is held or that lies over a dip. The isotope ratio is from the harmonic partition functions of the modes above. An error of 0.1 eV is a factor of 18 at 125 °C, and of 6 at 400 °C.", "forward at 125 °C": {"log10_per_second": {"HSE06": -21.9, "HISS": -24.7, "r²SCAN": -21.1, "r²SCAN+rVV10": -21.0, "RPBE": -19.3}, "spread_in_decades": 5.4, "rate_over_that_with_D_for_every_moving_H": 3.2}, "forward at 400 °C": {"log10_per_second": {"HSE06": -7.4, "HISS": -9.1, "r²SCAN": -7.0, "r²SCAN+rVV10": -6.9, "RPBE": -5.9}, "spread_in_decades": 3.2, "rate_over_that_with_D_for_every_moving_H": 2.6}, "reverse at 125 °C": {"log10_per_second": {"HSE06": -23.4, "HISS": -25.9, "r²SCAN": -22.4, "r²SCAN+rVV10": -22.1, "RPBE": -22.0}, "spread_in_decades": 3.9, "rate_over_that_with_D_for_every_moving_H": 3.0}, "reverse at 400 °C": {"log10_per_second": {"HSE06": -8.3, "HISS": -9.8, "r²SCAN": -7.7, "r²SCAN+rVV10": -7.6, "RPBE": -7.5}, "spread_in_decades": 2.3, "rate_over_that_with_D_for_every_moving_H": 2.5}}, "electrons_in_HSE06": {"gap of Si, eV": 1.13, "start": {"iao_charges": {"H209": 0.41, "H210": 0.02, "H211": -0.02, "O114": -0.85}}, "top": {"iao_charges": {"H209": 0.31, "H210": 0.31, "H211": -0.07, "O114": -0.93}, "localised orbitals over the valence edge of Si": [{"eV": -3.17, "spin": "both", "filling": 1.0, "largest_shares": {"O114": 0.47, "H211": 0.14}}]}, "end": {"iao_charges": {"H209": 0.0, "H210": 0.42, "H211": -0.01, "O114": -0.86}}}, "ends_in_HSE06": {"start": [{"atom": "H209", "bonds_angstrom": {"O114": 0.956}}, {"atom": "H210", "bonds_angstrom": {"H211": 0.742}}, {"atom": "H211", "bonds_angstrom": {"H210": 0.742}}, {"atom": "O114", "bonds_angstrom": {"H209": 0.956, "Si124": 1.613}, "bond_angles_degrees": [122.3]}], "end": [{"atom": "H209", "bonds_angstrom": {"H211": 0.744}}, {"atom": "H210", "bonds_angstrom": {"O114": 0.956}}, {"atom": "H211", "bonds_angstrom": {"H209": 0.744}}, {"atom": "O114", "bonds_angstrom": {"H210": 0.956, "Si124": 1.615}, "bond_angles_degrees": [122.7]}]}, "near_atoms_in_HSE06_angstrom": {"start": {"H211": [-0.54, -0.39, 0.4], "H210": [0.16, -0.42, 0.16], "H209": [0.15, 1.77, -0.25], "O114": [0.93, 1.86, -0.79], "O162": [-0.21, 1.84, 2.17], "O145": [-0.17, -2.7, -1.2], "H113": [1.89, -1.23, 1.94], "O150": [-2.52, 0.58, 1.56], "O149": [-3.11, 0.01, -0.88], "O195": [0.39, -3.17, 1.32], "Si124": [0.86, 2.38, -2.32], "Si136": [-1.68, 1.36, 2.69], "O177": [-0.35, 1.65, -3.09], "Si112": [1.18, -2.39, 2.49], "Si121": [-0.3, -3.76, 0.0], "Si141": [-3.76, 0.31, 0.56], "Si142": [1.08, 2.7, 2.68], "O148": [1.77, 3.49, 1.48], "O157": [2.28, 2.02, -2.98], "O158": [4.26, 1.59, -1.22], "O166": [0.61, 3.99, -2.46], "Si127": [3.75, 1.42, -2.75], "O172": [3.71, -0.13, -3.22], "O168": [2.55, 4.36, -0.82], "O206": [3.89, -2.6, -2.43], "Si126": [1.37, 5.13, -1.6], "Si135": [4.67, -1.42, -3.23]}, "top, those over 0.1 Å from the start": {"H211": [0.0, 0.0, 0.0], "H210": [0.71, 0.48, -0.46], "H209": [-0.09, 0.95, -0.22], "O114": [0.8, 1.8, -0.82], "O177": [-0.34, 1.67, -3.19]}, "end, those over 0.1 Å from the start": {"H211": [2.46, -1.12, -0.69], "H210": [0.1, 1.88, -0.2], "H209": [2.16, -0.48, -0.44]}}, "other_routes_in_r²SCAN": ["Its top lies 0.03 eV over the given one's."], "run_times": ["r²SCAN relaxation in our DFT code (208 atoms): 37 s on 16 vCPUs (AMD EPYC).", "r²SCAN single point with a search for lower states in our DFT code, 4 runs (208 to 210 atoms): 67 to 121 s each on 16 vCPUs (AMD EPYC, Intel Xeon, Intel Xeon 6975P-C).", "sketches of the reaction's routes from a model of springs: 4 s on 2 vCPUs (AMD EPYC).", "searches for saddles and their ends with a learned potential, and not DFT (210 atoms): 179 s on one shared H100.", "r²SCAN single point in our DFT code, 2 runs (210 atoms): 30 to 35 s each on 16 vCPUs (AMD EPYC).", "r²SCAN relaxation of a reaction's end in our DFT code, 4 runs (210 atoms): 106 to 220 s each on 16 vCPUs (AMD EPYC, AMD EPYC 9755, Intel Xeon).", "r²SCAN elastic band in our DFT code, 2 runs (210 atoms): 1,018 to 2,732 s each on 16 vCPUs (Intel Xeon).", "HSE06 relaxation in our DFT code (208 atoms): 17 s on one H200.", "HSE06 single point with a search for lower states in our DFT code (208 atoms): 27 s on one H200.", "HSE06 relaxation of a reaction's end in our DFT code, 2 runs (210 atoms): 14 to 15 s each on one H100.", "HSE06 elastic band in our DFT code (210 atoms): 112 s on one H100.", "HSE06 single point with a search for lower states in our DFT code, 3 runs (210 atoms): 26 to 27 s each on one H100.", "HISS single point with a search for lower states in our DFT code, 3 runs (210 atoms): 40 s each on one H100.", "HISS single point with a search for lower states in our DFT code (208 atoms): 50 s on one H200.", "RPBE single point with a search for lower states in our DFT code, 4 runs (208 to 210 atoms): 53 to 116 s each on 16 vCPUs (AMD EPYC, Intel Xeon, Intel Xeon 6975P-C).", "r²SCAN+rVV10 single point with a search for lower states in our DFT code, 4 runs (208 to 210 atoms): 80 to 209 s each on 16 vCPUs (AMD EPYC, Intel Xeon).", "r²SCAN displacements of hydrogen in our DFT code, 3 runs (210 atoms): 248 to 293 s each on 16 vCPUs (AMD EPYC)."]}